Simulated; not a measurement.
{"formula": "CuSc2B4O10", "space_group": "P2_1/c", "property": "lattice thermal conductivity", "of": {"temperature_K": 600}, "method": {"name": "the phonons' Boltzmann equation with three-phonon, four-phonon and isotope scattering but none by spins, and wave-like tunnelling between branches, on forces from r²SCAN", "program": "The DFT code, phono3py 4.13 and FourPhonon 1.3, with our own scripts for the force constants", "known_error": "In our test of r²SCAN near 300 K on 44 crystals that are bonded in three dimensions, it lay typically 13% above single crystals' measured values and 50% above polycrystals', and one in ten was off by a factor of 2. None of those was a metal or a magnet, or held hydrogen."}, "notes": ["The crystal is taken as perfectly ordered, and any mixing of its elements on one kind of site, as in a solid solution, would usually lower the conductivity, and greatly if their masses differ widely.", "The conductivity is a mean over directions, for the perfect lattice as it is at 0 K, whether or not that survives to this temperature.", "The force constants were fitted to the forces in 70 randomly displaced supercells, with Born charges found by perturbation theory with PBEsol+U, on the crystal as relaxed in that, with a U of 7 eV on Cu.", "The forces are those of the antiferromagnetic state that was calculated, at 0 K. Heat that the spins carry is left out, and so is their scattering of phonons. That scattering would lower the lattice's part, above all where the spins are disordered. In our test at 300 K, MnF₂, MnO and MnTe, and NiO and Fe₂O₃ with a U, came out at 0.7 to 1.4 times their measured conductivities, but Cr₂O₃ at 3.4 times.", "The strongest bonds set the cubic forces' share, which says little of a loosely held atom.", "The carriers' medians are weighted by the heat that each mode carries, and that of the free path needn't be the product of the other two. These medians follow whichever modes still carry the heat, so more scattering can raise them.", "Branches are counted from the lowest at each wavevector.", "The phonons' mesh has 135 wavevectors, and a listed mode's share of the heat is that of all its equivalent wavevectors together. The modes nearest Γ also stand for the longer waves that the mesh misses, so their shares, and those of the lowest frequencies, depend on the mesh.", "Tunnelling between branches is in the conductivity, and is left out of the shares of the heat and of the medians.", "An element's sites are numbered in the order in which the structure lists them.", "The heat capacity and the diffusivity too are the vibrations' alone.", "Wavevectors q are in the reciprocal axes of the conventional cell.", "The remaining notes are on the crystal's structure and ground state.", "r²SCAN can choose the wrong magnetic order, or give one to a crystal that really has none."], "caution": "The crystal's structure or ground state is in some doubt; see the notes after the results.", "values": {"conductivity_W_per_m_K": 4.3, "conductivity_by_axis_W_per_m_K": {"a": 4.0, "b": 3.9, "c": 5.1}, "isotopically_pure_conductivity_W_per_m_K": 4.4, "conductivity_in_100_nm_grains_W_per_m_K": 3.8, "conductivity_by_axis_within_one_100_nm_grain_W_per_m_K": {"a": 3.4, "b": 3.3, "c": 4.7}, "frequency_below_which_heat_is_carried_in_100_nm_grains_cm-1": {"50%": 126, "90%": 812}, "percent_of_heat_by_the_lowest_three_branches_in_100_nm_grains": 51, "lattice_thermal_diffusivity_mm2_per_s": 1.0, "isochoric_heat_capacity_MJ_per_m3_K": 4.13, "heat_carriers": {"median_free_path_nm": 13, "median_speed_km_per_s": 4.3, "median_lifetime_ps": 3.0, "percent_of_heat_capacity_that_carries_half_the_heat": 0.54}, "frequency_below_which_heat_is_carried_cm-1": {"50%": 96, "90%": 711}, "percent_of_heat_by_frequency_cm-1": {"0 to 200": 71, "200 to 400": 11, "400 to 600": 5, "600 to 800": 5, "800 to 1000": 3, "1000 to 1200": 4, "over 1200": 1}, "percent_of_heat_by_branch": {"1": 20, "2": 27, "3": 12, "4": 1, "5": 4, "6": 3, "7 to 102": 34}, "modes_that_carry_the_most_heat": [{"branch": 2, "at": "q = (0, 1/5, 0)", "equivalent_wavevectors": 2, "frequency_cm-1": 54, "speed_km_per_s": 5.5, "lifetime_ps": 13, "percent_of_heat": 4.7}, {"branch": 1, "at": "q = (1/9, 1/5, 0)", "equivalent_wavevectors": 4, "frequency_cm-1": 65, "speed_km_per_s": 4.7, "lifetime_ps": 9.9, "percent_of_heat": 4.4}, {"branch": 3, "at": "q = (1/9, 0, 0)", "equivalent_wavevectors": 2, "frequency_cm-1": 76, "speed_km_per_s": 8.8, "lifetime_ps": 5.4, "percent_of_heat": 4.0}, {"branch": 2, "at": "q = (1/9, 1/5, 0)", "equivalent_wavevectors": 4, "frequency_cm-1": 69, "speed_km_per_s": 5.2, "lifetime_ps": 7.5, "percent_of_heat": 4.0}, {"branch": 2, "at": "q = (0, 0, 1/3)", "equivalent_wavevectors": 2, "frequency_cm-1": 67, "speed_km_per_s": 4.9, "lifetime_ps": 8.7, "percent_of_heat": 3.4}, {"branch": 3, "at": "q = (0, 1/5, 0)", "equivalent_wavevectors": 2, "frequency_cm-1": 83, "speed_km_per_s": 7.5, "lifetime_ps": 5.1, "percent_of_heat": 3.4}, {"branch": 2, "at": "q = (1/9, 0, 0)", "equivalent_wavevectors": 2, "frequency_cm-1": 44, "speed_km_per_s": 5.1, "lifetime_ps": 12, "percent_of_heat": 3.0}, {"branch": 2, "at": "q = (1/9, 0, −1/3)", "equivalent_wavevectors": 2, "frequency_cm-1": 84, "speed_km_per_s": 5.5, "lifetime_ps": 7.5, "percent_of_heat": 2.9}], "heat_capacity_weighted_anharmonic_linewidth_percent_of_frequency": 2.7, "cubic_forces_at_classical_thermal_displacements_percent_of_harmonic": 15, "four_phonon_percent_of_heat_carrying_phonons_scattering": 10, "tunnelling_percent_of_conductivity": 28}, "structure": {"cell": {"a": 4.453, "b": 7.018, "c": 9.124, "beta": 90.74}, "sites": [["Cu", "2a", 0, 0, 0], ["Sc", "4e", 0.0052, 0.0937, 0.6604], ["B", "4e", 0.4637, 0.2263, 0.4249], ["B", "4e", 0.47, 0.5962, 0.3307], ["O", "4e", 0.208, 0.0895, 0.1719], ["O", "4e", 0.2209, 0.105, 0.4642], ["O", "4e", 0.3206, 0.0933, 0.8611], ["O", "4e", 0.3348, 0.6542, 0.1895], ["O", "4e", 0.3542, 0.7282, 0.4427]], "relaxed_in": "r²SCAN", "starting_structure": "a calculated one from the Open Quantum Materials Database"}, "ground_state": {"method": "r²SCAN", "program": "dft", "energy_above_hull_meV_per_atom": 11, "magnetic_order": "antiferromagnetic", "kind_of_order_is_decided_in_this_method": false}, "notes_on_the_results": {"notes": ["The conductivity would be 9% higher without four-phonon scattering, and unchanged in the relaxation-time approximation.", "Our own correction for the longest sound waves, which phono3py's mesh samples poorly, gives 13% of the conductivity.", "The grains' walls are taken to scatter every phonon. The conductivity in grains includes 1.2 W/(m K) of tunnelling, which was calculated again with the walls' scattering added to the modes' widths. The values by axis within one grain include tunnelling.", "Tunnelling isn't calculated again for the mean values without four-phonon scattering and with one isotope of each element, but is held at 1.2 W/(m K).", "By the fitted force constants, the lowest optical mode at Γ is 122 cm⁻¹, with 59% of its kinetic energy on Sc, 20% on O (10% on O2) and 19% on Cu; and the lowest mode of the waves that double the cell, at q = (0, 0, 1/2), is 93 cm⁻¹, moving the atoms mostly along b, with 35% of its kinetic energy on Cu, 31% on Sc and 28% on O. A mode can be low because its atoms are heavy, so these shares needn't show which atom is held most loosely.", "A separate calculation of its harmonic spectrum, by frozen waves, found no imaginary mode at its own wavevectors.", "The remaining notes are on the crystal's structure and ground state.", "The magnetic order is undecided, since the lowest states are too close to rank with confidence.", "The gap depends on the order: in r²SCAN and on the same k-points, another state, with a net moment of 1.0 μB per formula unit, has a gap that is 0.08 eV narrower.", "Without a U, the gap in r²SCAN of a compound with moments on an open d shell can be several times too narrow."]}, "run_times": {"this_property": ["Drawing of randomly displaced supercells: 5 s on 4 vCPUs (AMD EPYC).", "r²SCAN single point, 74 runs (spin-polarised): from 23 s (102 atoms, 8 k-points) to 2.4 min (170 atoms, 12 k-points) on 16 vCPUs (AMD EPYC), summing to 68 min.", "PBEsol+U single point, 3 runs (34 atoms, spin-polarised): from 11 s (36 k-points) to 28 s (144 k-points) on 16 vCPUs (AMD EPYC), summing to 52 s.", "PBEsol+U search for the lowest filling of the orbitals (34 atoms, 8 k-points, spin-polarised, light settings): 31 s on 4 vCPUs (AMD EPYC).", "PBEsol+U relaxation (34 atoms, 36 k-points, spin-polarised, 6 steps): 19 s on 16 vCPUs (AMD EPYC).", "PBEsol+U single point with band energies, 2 runs (34 atoms, 144 k-points, spin-polarised): 40 s (bands at 43 k-points) and 51 s (bands at 148 k-points) on 16 vCPUs (AMD EPYC).", "PBEsol+U DFPT permittivity and Born charges with their ground state (34 atoms, 48 k-points, further k-points of its own for the field's response, spin-polarised): 73 s on 16 vCPUs (AMD EPYC).", "phono3py and FourPhonon, phonon Boltzmann transport with three-phonon scattering and randomly sampled four-phonon processes, after a fit of force constants to given forces (34 atoms, 135 three-phonon q-points): 11 min on 16 vCPUs (AMD EPYC).", "Together these used 22 vCPU-hours."]}}